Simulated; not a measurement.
{"formula": "Ag7NbS6", "space_group": "P1", "property": "Bader charges", "method": {"name": "r²SCAN, with Bader's analysis of the density", "program": "our DFT code", "known_error": "In our tests on over 100 crystals, our DFT code's and VASP's mean charges of an element differed by 0.01 e in the median, and by about 0.3 e at most, in perchlorates, where our DFT code's match a calculation with all the electrons."}, "notes": ["Sites are numbered by element in the order of the structure's list, and are given only where an element's atoms differ by 0.05 e or more.", "A Bader charge is not an oxidation state: in a salt it's usually smaller, and in an alloy it also counts how the atoms share the space.", "Our own script averages the atoms' charges, and gives any maximum of the density on a bond between two like atoms of a non-metal or metalloid to those atoms.", "The remaining notes are on the crystal's structure and ground state.", "r²SCAN puts Cu's and Ag's filled d levels too high, so such a compound's gap is typically 0.6 to 1.1 eV too narrow, and can close."], "caution": "The crystal's structure or ground state is in some doubt; see the notes after the results.", "values": {"mean_charges_e": {"Ag": 0.4, "Nb": 1.87, "S": -0.78}, "charges_of_unlike_sites_e": {"Ag1": 0.38, "Ag2": 0.37, "Ag3": 0.39, "Ag4": 0.4, "Ag5": 0.41, "Ag6": 0.37, "Ag7": 0.44, "S1": -0.76, "S2": -0.8, "S3": -0.74, "S4": -0.81, "S5": -0.81, "S6": -0.72}, "mean_basin_volumes_Å3": {"Ag": 19.5, "Nb": 13.4, "S": 24.9}}, "structure": {"cell": {"a": 7.506, "b": 7.463, "c": 7.689, "alpha": 92.14, "beta": 120.69, "gamma": 119.15}, "sites": [["Ag", "1a", 0, 0, 0], ["Ag", "1a", 0.0956, 0.7987, 0.3545], ["Ag", "1a", 0.3599, 0.872, 0.1706], ["Ag", "1a", 0.4485, 0.008, 0.8245], ["Ag", "1a", 0.5487, 0.3218, 0.4184], ["Ag", "1a", 1.0346, 0.0514, 0.6102], ["Ag", "1a", 1.0335, 0.4247, 0.7789], ["Nb", "1a", 1.0338, 0.3033, 0.3115], ["S", "1a", 0.3241, 0.4557, 0.6839], ["S", "1a", 0.271, 0.4346, 0.1799], ["S", "1a", 0.5843, 0.0396, 0.5766], ["S", "1a", 0.749, 0.3916, 0.1817], ["S", "1a", 0.7698, 0.9152, 0.1782], ["S", "1a", 1.023, 0.7718, 0.7783]], "relaxed_in": "r²SCAN", "starting_structure": "a calculated one from the Materials Project"}, "ground_state": {"method": "r²SCAN", "program": "our DFT code", "energy_above_hull_meV_per_atom": 33, "magnetic_order": "none"}, "notes_on_the_results": {"notes": ["The remaining notes are on the crystal's structure and ground state.", "The crystal's relaxation moved far from the starting structure."]}, "run_times": {"this_property": ["Our DFT code, r²SCAN single point with Bader charges (14 atoms, 5×5×5 k-mesh): 31 s on 16 vCPUs (Intel Xeon)."]}}